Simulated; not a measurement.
{"formula": "Mg3As2", "space_group": "P4_2/nmc", "property": "relaxed structure and formation energy", "method": {"name": "r²SCAN", "program": "dft", "known_error": "On compounds other than oxides and halides in our tests, it missed measured formation enthalpies by 0.06 eV per atom and volumes by 1.6% on average. Its competing phases and elements may have used any of our builds. Put on one zero, their energies agreed within 0.13 meV per atom in nine of ten, but about one magnetic run in fifty ended in another state."}, "notes": ["A learned potential took the relaxation's first steps, and DFT finished it. No distortion of lower symmetry was looked for, except any that an order of spins or orbitals brings, so the crystal may be unstable against one.", "The hull is built from a list of measured and predicted phases of these elements, in the same method. Most of those were relaxed by a learned potential and then loosely by DFT, which in a few left the potential's cell as it was.", "A label such as Mg1 counts that element's sites, in the structure's order.", "The formation energy is relative to hcp Mg and black As (not its usual form).", "The gap in r²SCAN is typically 20 to 30% too narrow, by our tests."], "structure": {"origin_choice": 2, "cell": {"a": 8.728, "c": 12.445}, "sites": [["Mg", "8g", 0.25, 0.0275, 0.1219], ["Mg", "8g", 0.25, 0.5065, 0.381], ["Mg", "8g", 0.25, 0.5238, 0.8595], ["As", "4c", 0.75, 0.25, 0.5022], ["As", "4d", 0.25, 0.25, 0.481], ["As", "8f", 0.0066, 0.9934, 0.25]], "relaxed_in": "r²SCAN", "before_relaxation": {"source": "a guess, made by putting other elements into another crystal's structure, and relaxing or resizing it with learned potentials", "space_group": "P4_2/nmc", "origin_choice": 2, "cell": {"a": 8.756, "c": 12.398}, "sites": [["Mg", "8g", 0.25, 0.0274, 0.1224], ["Mg", "8g", 0.25, 0.5064, 0.3823], ["Mg", "8g", 0.25, 0.524, 0.859], ["As", "4c", 0.75, 0.25, 0.5018], ["As", "4d", 0.25, 0.25, 0.4811], ["As", "8f", 0.007, 0.993, 0.25]]}}, "values": {"formation_energy_eV_per_atom": -0.776, "energy_above_hull_meV_per_atom": 18, "cohesive_energy_eV_per_atom": 2.95, "band_gap_eV": 1.72, "gap_is_direct": true, "least_direct_gap_eV": 1.72, "density_g_per_cm3": 3.12, "volume_Å3_per_atom": 23.7, "magnetic_order": "none", "dimensions_of_bonding": 3, "is_polar": false, "nearest_neighbours_Å": {"Mg–As": 2.56}, "neighbours": {"Mg1": "4 As (1 at 2.62, 2 at 2.67 and 1 at 2.84 Å) [MgAs₄ tetrahedron, angles 103 to 119°]", "Mg2": "4 As (1 at 2.56, 1 at 2.57 and 2 at 2.68 Å) [MgAs₄ tetrahedron, angles 105 to 117°]", "Mg3": "4 As (2 at 2.64, 1 at 2.66 and 1 at 2.83 Å) [MgAs₄ tetrahedron, angles 101 to 116°]", "As1": "6 Mg (2 at 2.57, 2 at 2.66 and 2 at 2.84 Å)", "As2": "6 Mg (2 at 2.56, 2 at 2.62 and 2 at 2.83 Å)", "As3": "6 Mg (2 at 2.64, 2 at 2.67 and 2 at 2.68 Å)"}, "shortest_distances_of_other_pairs_Å": {"Mg–Mg": 3.22}, "lowest_mixture_of_other_formulas": [{"formula": "Mg4As3", "space_group": "I-43d", "share_of_atoms": 0.7, "formation_energy_eV_per_atom": -0.583, "structure_is_by_analogy": true}, {"formula": "Mg2As", "space_group": "I4/mmm", "share_of_atoms": 0.3, "formation_energy_eV_per_atom": -0.535, "structure_is_by_analogy": true}], "energy_above_that_mixture_meV_per_atom": -208}, "measured": ["Measured on Mg3As2 (cubic, Ia-3): band gap 2.6 eV.", "Measured on Mg3As2 (phase not stated): density 3.148 g/cm³ (298 K, cubic).", "Measured on Mg3As2 (phase not stated): density 3.15 g/cm³ (298 K).", "Measured on Mg3As2 (Mn2O3 type, Ia-3): density 3.148 g/cm³.", "Measured on Mg3As2 (phase not stated): formation enthalpy -371.5 kJ/mol (298 K).", "Measured on Mg3As2 (phase not stated): formation enthalpy -440 kJ/mol (298 K, Knudsen effusion mass spectrometry).", "Measured on Mg3As2 (cubic, Ia-3): formation enthalpy -421 kJ/mol, or -0.873 eV/atom.", "Measured on Mg3As2 (Pn-3m): volume 22.70 Å³/atom (diffraction)."], "notes_on_the_results": {"notes": ["Through its 4 As, Mg1 shares edges with 4 Mg, and corners with 12 Mg (Mg–As–Mg 96 to 170°). Through its 4 As, Mg2 shares edges with 5 Mg, and corners with 10 Mg (Mg–As–Mg 109 to 172°). Through its 4 As, Mg3 shares edges with 3 Mg, and corners with 14 Mg (Mg–As–Mg 95 to 172°).", "The crystal lies 18 meV per atom above another structure of this formula, a measured one (COD 1011347) in space group Ia-3. That structure has a formation energy of −0.794 eV per atom and 23.7 Å³ per atom, and is listed with 40 atoms in its primitive cell. On its own mesh of k-points, that structure's gap is 1.8 eV in r²SCAN.", "The relaxed crystal is itself among the listed phases, one built by analogy with a form of Zn₃As₂.", "No moments survive from a start with parallel spins.", "The band gap is direct, at Γ."]}, "run_times": {"relaxation_and_ground_state": ["The learned potential PET-MAD, first guess at the structure, which DFT may not use (40 atoms): 12 s on 4 vCPUs (Intel Xeon).", "r²SCAN single point, 2 runs (40 atoms): 22 s (36 k-points) and 26 s (18 k-points, spin-polarised) on 16 vCPUs (Intel Xeon).", "r²SCAN relaxation (40 atoms, 18 k-points, 4 steps): 15 s on 16 vCPUs (Intel Xeon).", "r²SCAN single point with band energies, 2 runs (40 atoms, 18 k-points): 5 s (bands at 4 k-points) and 9 s (bands at 15 k-points) on 16 vCPUs (AMD EPYC).", "Together these used 21 vCPU-minutes."]}}